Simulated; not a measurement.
{"formula": "Al7BN8", "space_group": "Cm", "property": "Seebeck coefficient against doping and temperature", "of": {"carriers": "electrons"}, "method": {"name": "Boltzmann equation at a constant relaxation time, on HSE06's bands with spin–orbit coupling, as our own script fitted them to its levels and r²SCAN's", "program": "The DFT code and BoltzTraP2 26.3.1"}, "notes": ["BoltzTraP2 interpolated the bands from 237 k-points that symmetry leaves distinct, and misses further points near the edges by about 1 meV.", "Each mass is that of one parabolic band with as many electrons and the same conductivity or Seebeck coefficient.", "The values without an axis are for grains of all orientations side by side. In so low a symmetry the axes are the conductivity's principal ones, which are found anew at each doping and temperature.", "While one sign of carrier conducts, the coefficient depends on how the relaxation time changes with energy, and not on its length. The second set of values has scattering in proportion to the density of states, which in doped crystals missed measurements by more, nearly always falling short, and sometimes had the wrong sign.", "Doping only moves the Fermi level in the static crystal's bands, which is crude at 10²¹ per cm³. Phonon drag and polarons are left out, and whether the crystal can be so doped or so heated isn't calculated.", "The remaining notes are on the crystal's structure and ground state.", "The gap in r²SCAN is typically 20 to 30% too narrow, by our tests."], "caution": "Some of these results are doubtful; see the notes after them.", "structure": {"cell": {"a": 9.765, "b": 6.091, "c": 7.182, "beta": 132.7}, "sites": [["Al", "2a", 0, 0, 0], ["Al", "2a", 0.0951, 0, 0.6771], ["Al", "2a", 0.5158, 0, 0.004], ["Al", "4b", 0.2637, 0.2519, 0.5113], ["Al", "4b", 0.3422, 0.2446, 0.1726], ["B", "2a", 0.5887, 0, 0.6741], ["N", "2a", 0.3235, 0, 0.0039], ["N", "2a", 0.4203, 0, 0.6709], ["N", "2a", 0.7938, 0, 0.9766], ["N", "2a", 0.9055, 0, 0.6749], ["N", "4b", 0.0727, 0.2707, 0.5221], ["N", "4b", 0.1504, 0.2458, 0.1743]], "relaxed_in": "r²SCAN", "starting_structure": "an ordered model of a disordered alloy, made by putting other elements into a structure from the Materials Project or the Crystallography Open Database and relaxing it with the learned potential PET-OMat"}, "values": {"net_doping_per_cm3": [1e+18, 1e+19, 1e+20, 1e+21], "seebeck_coefficient_microvolt_per_K": {"300 K": [-399, -209, -69, null], "600 K": [-493, -298, -127, -49], "900 K": [-553, -357, -176, -69]}, "seebeck_coefficient_with_scattering_by_density_of_states_microvolt_per_K": {"300 K": [-345, -162, -37, null], "600 K": [-435, -241, -76, -6], "900 K": [-487, -291, -110, -10]}, "seebeck_coefficient_by_axis_microvolt_per_K": {"best conducting": {"300 K": [-400, -210, -70, null], "600 K": [-496, -301, -131, -57], "900 K": [-559, -362, -183, -78]}, "second": {"300 K": [-400, -210, -70, null], "600 K": [-495, -300, -130, -48], "900 K": [-555, -359, -178, -67]}, "third": {"300 K": [-394, -204, -63, null], "600 K": [-482, -286, -112, -11], "900 K": [-532, -335, -149, -24]}}, "conductivity_over_relaxation_time_1e18_per_ohm_m_s": {"300 K": [0.06, 0.59, 5.4, null], "600 K": [0.056, 0.55, 5.1, 33], "900 K": [0.051, 0.51, 4.7, 32]}, "conductivity_over_relaxation_time_by_axis_1e18_per_ohm_m_s": {"best conducting": {"300 K": [0.076, 0.75, 6.9, null], "600 K": [0.072, 0.71, 6.7, 50], "900 K": [0.067, 0.67, 6.3, 49]}, "second": {"300 K": [0.071, 0.7, 6.4, null], "600 K": [0.066, 0.66, 6.1, 41], "900 K": [0.061, 0.61, 5.8, 40]}, "third": {"300 K": [0.033, 0.32, 2.7, null], "600 K": [0.029, 0.29, 2.5, 7.9], "900 K": [0.025, 0.24, 2.1, 7.7]}}, "fermi_level_above_the_conduction_band_bottom_eV": {"300 K": [-0.05, 0.02, 0.15, null], "600 K": [-0.17, -0.04, 0.13, 0.49], "900 K": [-0.3, -0.12, 0.1, 0.48]}, "conductivity_mass_in_electron_masses": {"300 K": [0.47, 0.48, 0.53, null], "600 K": [0.51, 0.51, 0.55, 0.85], "900 K": [0.55, 0.56, 0.6, 0.88]}, "seebeck_mass_in_electron_masses": {"300 K": [0.48, 0.48, 0.51, null], "600 K": [0.5, 0.5, 0.52, 0.83], "900 K": [0.53, 0.53, 0.56, 0.79]}, "highest_power_factor_over_relaxation_time_1e10_W_per_m_K2_s": {"300 K": 3.0, "600 K": 8.3, "900 K": 16}, "doping_at_that_power_factor_per_cm3": {"300 K": 3e+19, "600 K": 9e+19, "900 K": 6e+20}, "seebeck_coefficient_at_that_power_factor_microvolt_per_K": {"300 K": -130, "600 K": -132, "900 K": -87}, "with_a_coefficient_of_at_least_100_microvolt_per_K": {"highest_power_factor_over_relaxation_time_1e10_W_per_m_K2_s": {"900 K": 16}, "doping_at_that_power_factor_per_cm3": {"900 K": 4e+20}, "seebeck_coefficient_at_that_power_factor_microvolt_per_K": {"900 K": -101}}, "gap_of_these_bands_eV": 5.08}, "ground_state": {"method": "r²SCAN", "program": "dft", "energy_above_hull_meV_per_atom": 136, "magnetic_order": "none"}, "notes_on_the_results": {"notes": ["The bands are r²SCAN's, corrected by a fit to HSE06's own levels at 62 k-points. Near the edges the fit misses a point that is left out of it by about 2 meV, on average.", "The bands have a gap of 5.08 eV, against a gap of 4.34 eV in r²SCAN with spin–orbit coupling.", "Within 0.3 eV of their bottom, the conduction bands have minima at Γ (one valley).", "A null Seebeck coefficient at one doping is where the Fermi level would lie over 0.5 eV beyond the gap, which wasn't calculated.", "The highest power factor is sought among the dopings of 10¹⁷ to 10²¹ per cm³ that give the coefficient the carriers' own sign, and leave the Fermi level within 0.5 eV of the gap. At 900 K its coefficient is under 100 μV/K in size, so the carriers' own conduction of heat would leave a poor thermoelectric."], "on_the_method": {"known_error": "In our only tests with gaps over 1 eV in r²SCAN, on three oxides and TiCoSb, whose gaps reach 2.2 eV, it fell short of all 14 measured coefficients, typically by a third."}}, "run_times": {"this_property": ["r²SCAN+SOC single point with band energies, 5 runs (16 atoms, 4×4×4 k-mesh): from 8 s (bands at 9 k-points) to 27 s (bands at 123 k-points) on 16 vCPUs (AMD EPYC), summing to 86 s.", "Gaussian-process model of a hybrid's correction to the bands, 3 runs: 2 to 4 s each on 4 vCPUs (AMD EPYC), summing to 9 s.", "HSE06+SOC single point with band energies, 2 runs (16 atoms, 32 k-points, light settings): 1.8 min (bands at 20 k-points) and 2.0 min (bands at 28 k-points) on 16 vCPUs (AMD EPYC).", "BoltzTraP2, band interpolation and Boltzmann transport (16 atoms, 20 bands, 237 irreducible k-points): 13 s on 4 vCPUs (AMD EPYC).", "BoltzTraP2, band interpolation and search for valleys (16 atoms, 20 bands, 237 irreducible k-points): 6 s on 4 vCPUs (AMD EPYC).", "Together these used 86 vCPU-minutes."]}}